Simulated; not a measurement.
{"formula": "Hf3Pd12Ga", "space_group": "P4/mmm", "property": "optical response and colour of a metal", "method": {"name": "r²SCAN", "program": "dft", "known_error": "In our tests on 21 metals, its reflectance near 633 nm missed the measured one by 4 percentage points in the median, but by 19 to 28 in copper, TiN and AuAl₂, and in an earlier test by 38 in VN."}, "notes": ["The spectrum is that of independent particles, without local fields or spin–orbit coupling. The free electrons' damping isn't calculated, but taken as 0.1 eV. The transitions between bands are smeared by 0.1 eV, and their lifetimes, which would smooth peaks and dips, are left out.", "A reflectance is a flat surface's at normal incidence, and the colour is that of its mirror reflection in daylight. They and ε are means over polarisations. The film is free-standing and has that mean ε, and the sunlight is AM1.5G. The sphere is far smaller than the wavelength, and a value for a range is a mean over photon energy.", "The lowest plasmon is taken as the first energy at which ε₁ rises through zero with an ε₂ under 2, or under 5 if that zero is sharp. The strongest peak of energy loss can lie far higher. Over 8 eV ε₁ often grazes zero, so the plasmon can be many eV wide, and another zero could have counted. Its energy hasn't been tested against measurement."], "values": {"unscreened_plasma_energy_of_free_electrons_eV": 2.55, "least_unscreened_plasma_energy_over_polarisations_eV": 1.88, "polarisation_of_plasmon_and_onset": "across c", "lowest_plasmon_eV": 9.74, "interband_onset_eV": null, "reflectance_percent": {"450 nm": 61, "550 nm": 62, "633 nm": 56, "650 nm": 55}, "permittivity_at_633_nm": {"ε1": 20, "ε2": 30}, "interband_ε2": {"0.5 eV": 21, "0.75 eV": 20, "1 eV": 14, "1.25 eV": 16, "1.5 eV": 23, "2 eV": 31, "3 eV": 22, "5 eV": 8.1}, "colour_CIELAB": {"L*": 82, "a*": -4, "b*": -1, "C*": 4}, "sunlight_absorbed_by_an_opaque_piece_percent": 45, "daylight_through_a_10_nm_film_percent": 10, "width_of_hyperbolic_range_eV": 0.0, "absorption_of_a_small_sphere_in_water_um2_per_um3": {"400 to 700 nm": 8.0, "700 to 1350 nm": 2.3}, "mean_interband_ε2_from_800_to_2500_nm": 18}, "structure": {"cell": {"a": 3.966, "c": 15.773}, "sites": [["Hf", "1a", 0, 0, 0], ["Hf", "2g", 0, 0, 0.2564], ["Pd", "1c", 0.5, 0.5, 0], ["Pd", "1d", 0.5, 0.5, 0.5], ["Pd", "2h", 0.5, 0.5, 0.2518], ["Pd", "4i", 0, 0.5, 0.1258], ["Pd", "4i", 0, 0.5, 0.3779], ["Ga", "1b", 0, 0, 0.5]], "relaxed_in": "r²SCAN", "starting_structure": "a guess, made by putting other elements into another crystal's structure, and relaxing or resizing it with learned potentials"}, "ground_state": {"method": "r²SCAN", "program": "dft", "energy_above_hull_meV_per_atom": 0, "magnetic_order": "none"}, "notes_on_the_results": {"notes": ["The free electrons' plasma energy is 2.55 eV (2.8 across c and 1.9 along c). The plasmon is given for light polarised across c, where the crystal conducts best. That polarisation's ε₁ first rises through zero at 0.55 eV, but with an ε₂ of 18 that is too damped to count as a plasmon. The lowest zero that is sharp, or has little loss, is the plasmon at 9.74 eV.", "Up to 8 eV, the mean ε₂ of the transitions between bands has a local peak of 41 at 2.3 eV. For light polarised across c, the ε₂ of the transitions between bands is already over 1 at 0.3 eV, the lowest energy that is looked at, so no onset is given. A clear window, in which it stays under 1 just above the plasmon, is looked for only where the plasmon lies under 5 eV.", "The absorption of a small sphere of it in water has no strong, clear peak between 0.5 and 5 eV, but rises to 67 μm² per μm³ by 5 eV. The sphere's plasmon needs ε₁ near −3.5 and a small ε₂.", "From 0.3 eV, the lowest energy that is looked at, to 0.54 eV, ε₁ is negative for one polarisation and positive for another, and that is the widest of several such stretches. But to count as hyperbolic it has to be larger in size than ε₂ in both, and no such range is 0.05 eV wide. Within that stretch it comes nearest at 0.45 eV, where ε is −13 + 26i across c and 18 + 38i along c."]}, "run_times": {"this_property": ["r²SCAN single point with independent-particle optics (16 atoms, 256 k-points, 128-point k-mesh for the optics, 304 bands, k·p interpolation between the k-points): 4.8 min on 4 vCPUs (AMD EPYC)."]}}